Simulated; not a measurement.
{"formula": "RbCuScSe3", "space_group": "P2_1/m", "property": "electric field gradients and quadrupole couplings", "method": {"name": "r²SCAN+rVV10", "program": "dft", "known_error": "In our tests on 74 crystals, 83 quadrupole couplings of various elements lay typically 10% from the measured ones, and within 25% four times in five, though small ones can be far off."}, "notes": ["The gradients are for atoms at rest. Vzz is the tensor's principal value of largest size. A coupling is the size of eQVzz/h, for the isotope's tabulated quadrupole moment Q (Stone, IAEA, INDC(NDS)-0833, 2021). A site's number counts its element's sites in the structure's order."], "caution": "Some of these results are doubtful; see the notes after them.", "values": {"sites": {"Rb": {"Vzz_1e21_V_per_m2": -3.56, "asymmetry": 0.69, "isotope": "87Rb", "quadrupole_coupling_size_MHz": 11.5, "highest_NQR_line_MHz": 6.2}, "Cu": {"Vzz_1e21_V_per_m2": -4.71, "asymmetry": 0.99, "isotope": "63Cu", "quadrupole_coupling_size_MHz": 25.1, "highest_NQR_line_MHz": 14.4}, "Sc": {"Vzz_1e21_V_per_m2": 1.07, "asymmetry": 0.7, "isotope": "45Sc", "quadrupole_coupling_size_MHz": 5.72, "highest_NQR_line_MHz": 1.16}, "Se1": {"Vzz_1e21_V_per_m2": 7.79, "asymmetry": 0.7}, "Se2": {"Vzz_1e21_V_per_m2": -5.44, "asymmetry": 0.43}, "Se3": {"Vzz_1e21_V_per_m2": -19.5, "asymmetry": 0.18}}}, "structure": {"cell": {"a": 9.147, "b": 3.845, "c": 9.649, "beta": 113.74}, "sites": [["Rb", "2e", 0.2177, 0.25, 0.2451], ["Cu", "2e", 0.0804, 0.25, 0.599], ["Sc", "2e", 0.675, 0.25, 0.1423], ["Se", "2e", 0.1206, 0.25, 0.8602], ["Se", "2e", 0.5252, 0.25, 0.8402], ["Se", "2e", 0.7924, 0.25, 0.4569]], "relaxed_in": "r²SCAN+rVV10", "starting_structure": "a calculated one from the Alexandria database"}, "ground_state": {"method": "r²SCAN+rVV10", "program": "dft", "energy_above_hull_meV_per_atom": 20, "magnetic_order": "none"}, "notes_on_the_results": {"notes": ["By Löwdin's projections, Cu's d orbitals hold 9.67 electrons, and dxy + dx²−y² − (dxz + dyz)/2 − dz² is −0.07, with z along the axis of Vzz. These counts move charge from anions to cations, so they compare only between sites with like neighbours, and to about 0.03 electron. A positive imbalance makes Vzz more positive, but uneven p orbitals, which aren't counted, often outweigh it.", "At Rb, Sc, Se1, Se2 and Se3, a coarser mesh of k-points may change the gradient by up to a quarter, or by 0.04 × 10²¹ V/m² where it is small.", "Where the asymmetry is near 1, Vzz's sign and axis say little."]}, "run_times": {"this_property": ["r²SCAN+rVV10 single point with electric field gradients, 2 runs (12 atoms): 48 s (280 k-points) and 50 s (616 k-points) on 16 vCPUs (Intel Xeon).", "r²SCAN+rVV10 single point (12 atoms, 280 k-points): 17 s on 16 vCPUs (AMD EPYC).", "Together these used 31 vCPU-minutes."]}}